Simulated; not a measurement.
{"formula": "Ba8Ni2Rh", "space_group": "C2/m", "property": "altermagnetism and spin splitting", "method": {"name": "r²SCAN+rVV10", "program": "dft", "known_error": "Its classing of a given order agreed with a second analysis for all 137 antiferromagnets in our tests, so it is as sure as the calculated order and structure."}, "notes": ["The remaining notes are on the crystal's structure and ground state.", "r²SCAN+rVV10 can give a metal moments that are too large, or that the real one lacks, and can choose the wrong order."], "caution": "The crystal's structure or ground state is in some doubt; see the notes after the results.", "values": {"is_altermagnet": false}, "structure": {"cell": {"a": 14.362, "b": 8.489, "c": 8.377, "beta": 92.15}, "sites": [["Ba", "4i", 0.2011, 0, 0.8925], ["Ba", "4i", 0.2703, 0, 0.4138], ["Ba", "8j", 0.0255, 0.243, 0.2547], ["Ni", "4i", 0.077, 0, 0.5375], ["Rh", "2a", 0, 0, 0]], "relaxed_in": "r²SCAN+rVV10", "starting_structure": "a calculated one from the Alexandria database"}, "ground_state": {"method": "r²SCAN+rVV10", "program": "dft", "energy_above_hull_meV_per_atom": 96, "magnetic_order": "antiferromagnetic", "kind_of_order_is_decided_in_this_method": false}, "notes_on_the_results": {"notes": ["In the calculated order, spins are parallel out to 6.58 Å, and opposed in all of the Ni–Ni pairs at 8.14 Å and in none at 8.34 Å. The real crystal's pattern can be another.", "It isn't an altermagnet, since a translation takes one spin's atoms to the other's, which makes the two spins' bands the same at every k-point. None of the orders that were searched is one.", "The remaining notes are on the crystal's structure and ground state.", "The magnetic order is undecided, since the lowest states are too close to rank with confidence."]}}